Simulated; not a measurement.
{"formula": "Fe6CoRh", "space_group": "Cmmm", "property": "electric field gradients and quadrupole couplings", "method": {"name": "r²SCAN", "program": "dft", "known_error": "In our tests on 74 crystals, none a known magnet or with a U, 83 quadrupole couplings lay typically 10% from the measured ones, but small ones can be far off, and in four salts with nearly degenerate d orbitals Fe's Mössbauer splittings were mostly 1.6 to 3 times too large."}, "notes": ["The gradients are for atoms at rest. Vzz is the tensor's principal value of largest size. A coupling is the size of eQVzz/h, for the isotope's tabulated quadrupole moment Q (Stone, IAEA, INDC(NDS)-0833, 2021). A site's number counts its element's sites in the structure's order.", "The gradients are those of the magnetic state, whose order, uneven filling of the orbitals or slight distortion can give a site a gradient or an asymmetry that the structure's symmetry forbids. Where it makes a site's atoms differ, the largest is given. An NQR line leaves out the hyperfine field of that order, which would split it.", "The remaining notes are on the crystal's structure and ground state.", "r²SCAN puts the magnetic metals Cr, Fe and Co too low in energy beside many of their compounds, so one that has been made can seem unstable, most of all where that element is among its competing phases.", "r²SCAN can give a metal moments that are too large, or that the real one lacks, and can choose the wrong order."], "caution": "Some of these results are doubtful; see the notes after them.", "values": {"sites": {"Fe1": {"Vzz_1e21_V_per_m2": 1.98, "asymmetry": 0.57}, "Fe2": {"Vzz_1e21_V_per_m2": 1.53, "asymmetry": 0.82}, "Fe3": {"Vzz_1e21_V_per_m2": -0.74, "asymmetry": 0.03}, "Co": {"Vzz_1e21_V_per_m2": -0.73, "asymmetry": 0.4, "Vzz_axis": "along c", "isotope": "59Co", "quadrupole_coupling_size_MHz": 7.44, "highest_NQR_line_MHz": 1.57}, "Rh": {"Vzz_1e21_V_per_m2": 2.23, "asymmetry": 0.4}}}, "structure": {"cell": {"a": 5.765, "b": 8.195, "c": 4.085}, "sites": [["Fe", "4e", 0.25, 0.25, 0], ["Fe", "4h", 0.2398, 0, 0.5], ["Fe", "4j", 0, 0.2509, 0.5], ["Co", "2a", 0, 0, 0], ["Rh", "2b", 0.5, 0, 0]], "relaxed_in": "r²SCAN", "starting_structure": "a calculated one from the Alexandria database"}, "ground_state": {"method": "r²SCAN", "program": "dft", "energy_above_hull_meV_per_atom": 14, "magnetic_order": "ferromagnetic"}, "notes_on_the_results": {"notes": ["By Löwdin's projections, Co's d orbitals hold 7.77 electrons, and dxy + dx²−y² − (dxz + dyz)/2 − dz² is +0.01, with z along the axis of Vzz. These counts move charge from anions to cations, so they compare only between sites with like neighbours, and to about 0.03 electron. A positive imbalance makes Vzz more positive, but uneven p orbitals, which aren't counted, often outweigh it.", "At Fe1, Fe2, Fe3 and Rh, a coarser mesh of k-points may change the gradient by up to a quarter, or by 0.04 × 10²¹ V/m² where it is small.", "Where the asymmetry is near 1, Vzz's sign and axis say little.", "The remaining notes are on the crystal's structure and ground state.", "The ground state leaves out spin–orbit coupling, which is strong on Rh, and can change or remove the moments, and with them the order and any gap."]}, "run_times": {"this_property": ["r²SCAN single point with electric field gradients, 2 runs (8 atoms, spin-polarised): 51 s (1,936 k-points) and 1.9 min (3,920 k-points) on 16 vCPUs (AMD EPYC).", "r²SCAN single point (8 atoms, 864 k-points, spin-polarised): 36 s on 16 vCPUs (AMD EPYC).", "Together these used 54 vCPU-minutes."]}}